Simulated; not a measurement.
{"formula": "BaCaCu", "space_group": "Cmcm", "property": "electric field gradients and quadrupole couplings", "method": {"name": "r²SCAN", "program": "dft", "known_error": "In our tests on 74 crystals, none a known magnet or with a U, 83 quadrupole couplings lay typically 10% from the measured ones, but small ones can be far off, and in four salts with nearly degenerate d orbitals Fe's Mössbauer splittings were mostly 1.6 to 3 times too large."}, "notes": ["The gradients are for atoms at rest. Vzz is the tensor's principal value of largest size. A coupling is the size of eQVzz/h, for the isotope's tabulated quadrupole moment Q (Stone, IAEA, INDC(NDS)-0833, 2021).", "The remaining notes are on the crystal's structure and ground state.", "r²SCAN can give a metal moments that are too large, or that the real one lacks, and can choose the wrong order."], "caution": "Some of these results are doubtful; see the notes after them.", "structure": {"cell": {"a": 4.254, "b": 24.121, "c": 4.302}, "sites": [["Ba", "4c", 0, 0.1771, 0.25], ["Ca", "4c", 0, 0.44, 0.25], ["Cu", "4c", 0, 0.026, 0.25]], "relaxed_in": "r²SCAN", "starting_structure": "a calculated one from the Alexandria database"}, "values": {"sites": {"Ba": {"Vzz_1e21_V_per_m2": -5.06, "asymmetry": 0.01, "isotope": "137Ba", "quadrupole_coupling_size_MHz": 28.9, "highest_NQR_line_MHz": 14.4}, "Ca": {"Vzz_1e21_V_per_m2": 1.86, "asymmetry": 0.49, "isotope": "43Ca", "quadrupole_coupling_size_MHz": 1.83, "highest_NQR_line_MHz": 0.383}, "Cu": {"Vzz_1e21_V_per_m2": -3.05, "asymmetry": 0.67, "Vzz_axis": "along c", "isotope": "63Cu", "quadrupole_coupling_size_MHz": 16.2, "highest_NQR_line_MHz": 8.69}}}, "ground_state": {"method": "r²SCAN", "program": "dft", "energy_above_hull_meV_per_atom": 33, "magnetic_order": "ferromagnetic", "kind_of_order_is_decided_in_this_method": false}, "notes_on_the_results": {"notes": ["The run for the nuclei lost most of the crystal's weak moments, so its values aren't those of the magnetic state.", "By Löwdin's projections, Cu's d orbitals hold 9.79 electrons, and dxy + dx²−y² − (dxz + dyz)/2 − dz² is +0.01, with z along the axis of Vzz. These counts move charge from anions to cations, so they compare only between sites with like neighbours, and to about 0.03 electron. A positive imbalance makes Vzz more positive, but uneven p orbitals, which aren't counted, often outweigh it.", "At Ba and Ca, a coarser mesh of k-points may change the gradient by up to a quarter, or by 0.04 × 10²¹ V/m² where it is small.", "The remaining notes are on the crystal's structure and ground state.", "The magnetic order is undecided, since a rougher run with opposed spins, which are slight within the atomic spheres, ended near or below parallel spins and wasn't followed up.", "A distortion to a lower symmetry shifts atoms by up to 0.02 Å, which is averaged out in the structure that is given."]}, "run_times": {"this_property": ["r²SCAN single point with electric field gradients, 2 runs (12 atoms, spin-polarised): 5.8 min (225 k-points) and 7.9 min (450 k-points) on 16 vCPUs (AMD EPYC).", "r²SCAN single point, 2 runs (12 atoms, 240 k-points, spin-polarised): 6.2 to 6.4 min each on 16 vCPUs (AMD EPYC).", "Together these used 7.0 vCPU-hours."]}}